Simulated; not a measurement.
{"what": "One He atom of 8 eV hits bare W(100), along the normal, as an ion from a plasma would", "aimed_at": "point 15 of an evenly scattered sequence", "series": "Other records change one of the energy, the projectile, the angle, the aim and the surface.", "method": "Born–Oppenheimer dynamics on r²SCAN forces from plane-wave PAW DFT in VASP, at a cutoff of 400 eV, with the PAW files W_sv_GW and He_GW, one k-point off Γ, Gaussian smearing of 0.2 eV and no dipole correction. Our script moved the atoms by velocity Verlet, with a varying time step. The slab was relaxed in r²SCAN, to forces of 0.04 eV/Å, and starts at rest, with no thermal or zero-point motion. The He arrives as a neutral atom with 8 eV far from the surface, and stands for an ion that has been neutralised on its way in. The atoms at the slab's back are on weak springs, with friction and a mass of at least 16 daltons, so that they take up the shock as a deep solid would. Atoms over 3.6 Å to the side of the first contact have a weaker friction, which takes up what would have spread sideways, unless the projectile has touched them or they're off their sites. Spin-polarised states are tried as atoms come loose, but only for H and for those with two or more unpaired electrons when free, and not always for fast ones, which can be taken out from 1 Å beyond a bond's length. If a trial's state is lower, and the atom or group that gains the moment is loose, that gets the difference back as motion, having been pulled back by too high a state. Otherwise the difference is lost. Whatever comes clear of the slab is taken out of the cell, and its energy is corrected for the rest of its way by calculating it and the slab apart. The run ends 60 fs after the last atom had 1 eV or was on its way out, or at a limit of time or steps. It goes on for up to 510 fs after the hardest collision while a halogen, or a projectile heavier than He, is driven in and most of the energy is potential, since it may then rebound. If a bond has changed, an atom other than H is over 2 Å from its place, or the slab has gained or lost an atom, it's then relaxed with its back held, which is a sudden quench.", "surface": "The slab was cut from the bulk crystal, with 7 atomic layers. The lowest 2 are held at the bulk's places. The cell is narrower than the usual one, in which the electrons converged too slowly. That should matter little, since He of this energy hardly moves W. For this impact it was thickened by 1.6 Å of its crystal. The cell is W₆₄, over 80 Å², and 11.1 Å thick. Here only 8 atoms count as its back, and the rest are free. In r²SCAN its top layer relaxed into the c(2×2) zigzag, with its atoms 0.28 Å to either side of their ideal places.", "known_errors": "This is one trajectory, and no yield or mean. The first collision changes smoothly with the aim and the energy, but what leaves and what damage stays can change wholly with a shift of a few tenths of an Å, as a real surface's vibrations would bring. The surface is undamaged, where one under a plasma is soon disordered. The electrons stay in their ground state, so an ion's neutralisation energy and any heating of the electrons are left out. Along the part of its path that lies no more than 1 Å outside the slab, Lindhard and Scharff's formula puts the projectile's loss to them at 0.4 eV (5% of its energy), which is only a rough guide for so slow an atom. The usual cells' sizes and frictions were tested with the learned potential NEP89 and a ZBL repulsion, on 780 impacts of Ar at 25 to 75 eV on 13 surfaces, against cells of about 800 to 1,500 atoms, which for the amorphous ones were wider but no deeper. The projectile's fate was the same in 97%, and the energy that it kept differed by a mean 0.4% of the impact's. Where either cell lost an atom off its top, both lost as many in about 70%. The counts of broken bonds differed by 28% of their mean. In r²SCAN this method passed our check against measured scattering and trapping of noble gases on Pt and W, which doesn't test damage or sputtering. For Xe of 4 to 14 eV on Pt(111), the 89 of 96 trajectories that left at the measured angles lost a mean 47% of their energy, against 53% measured at 800 K (Rettner, Barker and Bethune, Phys. Rev. Lett. 67, 2183 (1991), read off a later replot). Their mean error was 11% of the loss, and 34% of its larger changes, of which 94% had the right sign. That met the mark that we had set beforehand. Of He atoms of 8, 15 and 25 eV on W(100), in a narrower cell of 64 atoms with the c(2×2) reconstruction, 0 of 32, 4 of 32, 9 of 32 weren't reflected, which a thin slab and a short run overstate, against 1%, 6%, 20% measured (van Gorkum and Kornelsen, Radiat. Eff. 52, 25 (1980)). That met the mark that we had set beforehand.", "depths": "Depths count down from the host's top, which is the highest atom of its own elements in the slab at rest, outside any loose molecule, and are negative above that. Bonds are judged by distance.", "first_atoms_near_the_line_of_flight_in_r²SCAN": [{"atom": "W", "depth_Å": 0.0, "off_the_line_by_Å": 0.93, "bonded_to": "9 W", "its_shortest_bond_Å": 2.49, "Bader_charge_e": -0.11}, {"atom": "W", "depth_Å": 1.5, "off_the_line_by_Å": 1.44, "bonded_to": "13 W", "its_shortest_bond_Å": 2.49, "Bader_charge_e": 0.07}, {"atom": "W", "depth_Å": 3.1, "off_the_line_by_Å": 0.83, "bonded_to": "14 W", "its_shortest_bond_Å": 2.71, "Bader_charge_e": 0.02}, {"atom": "W", "depth_Å": 4.66, "off_the_line_by_Å": 1.45, "bonded_to": "14 W", "its_shortest_bond_Å": 2.72, "Bader_charge_e": 0.03}], "outcome_in_r²SCAN": "The He is reflected, and keeps 7.62 eV (95.2% of its energy). Nothing else leaves within 114 fs. No bond is left broken or new.", "the_trajectory_in_r²SCAN": {"fs": 114, "steps": 85, "the_projectile's_greatest_depth_Å": -0.62, "its_closest_approaches_Å": {"W": 1.35}, "what_came_clear": [{"what": "He", "through": "the top", "clear_after_fs": 51, "kinetic_energy_far_away_eV": 7.62, "degrees_from_the_normal": 49, "turned_by_degrees": 131, "cost_of_the_rest_of_its_way_when_taken_out_eV": -0.02}], "greatest_kinetic_energy_of_one_of_the_slab's_atoms_eV": {"W": {"in_the_trajectory": 0.24, "from_a_head-on_collision_of_two_free_atoms": 0.67}}, "where_the_energy_is_at_the_end_eV": {"the_motion_of_all_that_left": 7.61, "the_motion_of_all_that_stayed": 0.12, "potential_energy": 0.23, "taken_up_by_friction": 0.03, "lost_by_the_total's_error": -0.01}, "some_steps": {"columns": ["fs", "the projectile's depth, Å", "its kinetic energy, eV", "its nearest atom, Å", "the slab's kinetic energy, eV", "the potential energy, eV"], "rows": [[0.7, -3.37, 7.97, "W 3.50", 0.0, 0.03], [4.0, -2.72, 7.9, "W 2.88", 0.0, 0.1], [7.3, -2.07, 7.72, "W 2.27", 0.0, 0.28], [10.7, -1.42, 6.93, "W 1.70", 0.0, 1.07], [14.7, -0.84, 3.13, "W 1.35", 0.07, 4.87], [15.4, -0.78, 3.45, "W 1.37", 0.11, 4.49], [19.6, -0.64, 5.65, "W 1.88", 0.23, 2.13], [23.6, -0.63, 4.89, "W 1.61", 0.26, 2.87], [32.0, -1.17, 6.63, "W 1.98", 0.34, 1.05], [39.1, -1.97, 7.28, "W 2.44", 0.3, 0.43], [42.5, -2.39, 7.44, "W 2.75", 0.27, 0.29], [49.4, -3.24, 7.58, "W 3.64", 0.22, 0.2], [90.5, null, null, null, 0.11, 0.26]]}}, "the_hardest_collision": {"about": "The step with the greatest force on the projectile, before anything had left. Its potential energy counts from the slab at rest and the projectile far away, and is a single point in each method on r²SCAN's structures. ", "fs": 14.7, "depth_Å": -0.84, "nearest_atom": "W", "distance_Å": 1.35, "r²SCAN_force_eV_per_Å": 20.5, "the_projectile's_kinetic_energy_eV": 3.13, "potential_energy_eV": {"r²SCAN": 4.87, "r²SCAN+rVV10": 4.83, "PBEsol": 4.57, "RPBE": 5.2}, "the_methods'_spread": "0.63 eV, which is 8% of the impact's energy"}, "starting_structure": {"about": "36 atoms at and beneath the first contact, relaxed in r²SCAN. All places are in Cartesian Å, with x and y from the aim, and z from the host's top. The line of flight crosses x = y = 0 at z = 2.00.", "cell": [[0.0, 8.942, 0.0], [-8.942, -4.471, 0.0], [0.0, 0.0, 25.1]], "atoms": ["W -0.79 -0.50 0.00", "W 1.42 -2.18 0.00", "W 1.42 2.30 0.00", "W 3.68 -0.50 0.00", "W -3.05 -2.17 0.00", "W -3.05 2.30 0.00", "W -0.79 3.97 0.00", "W -5.26 -0.49 0.00", "W 1.43 -0.18 -1.50", "W -0.80 1.98 -1.50", "W -0.80 -2.49 -1.50", "W -3.04 -0.18 -1.50", "W 3.67 1.98 -1.50", "W 3.67 -2.49 -1.50", "W 1.43 4.29 -1.50", "W -3.04 4.29 -1.50", "W -0.80 -0.23 -3.10", "W 1.44 2.04 -3.10", "W 1.44 -2.44 -3.10", "W -3.04 2.04 -3.10", "W 3.67 -0.23 -3.10", "W -3.04 -2.43 -3.10", "W -0.80 4.24 -3.10", "W -5.27 -0.23 -3.10", "W 1.44 -0.21 -4.66", "W -0.79 2.02 -4.66", "W -0.79 -2.45 -4.66", "W -3.03 -0.21 -4.66", "W 3.68 2.02 -4.66", "W 3.68 -2.45 -4.66", "W 1.44 4.26 -4.66", "W -3.03 4.26 -4.66", "W -0.79 -0.21 -6.27", "W 1.44 2.03 -6.27", "W 1.44 -2.44 -6.27", "W -3.03 2.03 -6.27"]}, "run_times": ["r²SCAN relaxation in VASP, 3 runs (64 atoms): 2,251 to 3,655 s each on 32 vCPUs (AMD EPYC).", "single points of a free atom or molecule in VASP, in several spin states (r²SCAN) (1 atoms): 33 s on 16 vCPUs (AMD EPYC).", "a leg of a r²SCAN trajectory in VASP (65 atoms): 6,295 s on 32 vCPUs (AMD EPYC).", "single points in VASP (r²SCAN, r²SCAN+rVV10, PBEsol, RPBE), 2 runs (64 to 65 atoms): 1,292 to 1,460 s each on 32 vCPUs (AMD EPYC, Intel Xeon).", "single points of a free atom or molecule in VASP, in several spin states (r²SCAN, r²SCAN+rVV10, PBEsol, RPBE) (1 atoms): 79 s on 16 vCPUs (AMD EPYC).", "r²SCAN single point in VASP, with Bader's charges by critic2 (64 atoms): 726 s on 32 vCPUs (Intel Xeon)."]}